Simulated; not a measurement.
{"formula": "SrCoSbO5", "space_group": "C2/c", "property": "dielectric response", "method": {"name": "r²SCAN+U (U = 2.3 eV on Co) finite displacements for the vibrations and the Born charges, by forces and Berry phases, and HSE06 perturbation theory for the electronic permittivity, at 0 K, in its magnetic order", "program": "dft", "known_error": "In our tests of this method on magnetic insulators in which HSE06 gave a value, most of them with a U, the electronic permittivity was typically 5% from the measured one (12 crystals, whose mean errors reached 10%), and the static one typically 7% (15, many measured at room temperature, whose mean errors reached 21%)."}, "notes": ["Perturbation theory here doesn't take r²SCAN with spin, so the electronic permittivity is HSE06's, on the same structure.", "The indices and the reflectance, at normal incidence, hold well below the gap and above the vibrations, and the polarisability is by Clausius and Mossotti's relation. A single permittivity is a mean over directions, and the single index and the reflectance follow from the mean electronic permittivity. The principal indices are listed lowest first, and the birefringence is their spread.", "Tensors have x along a and y in the plane of a and b, and a Born tensor is that of the atom at its site's listed position, with a row for each direction of the field. An element's sites are numbered in the structure's order.", "The listed frequencies are harmonic, at Γ and transverse, with each degenerate set given once. Stability away from Γ wasn't calculated.", "The values leave out spin–orbit coupling.", "The remaining notes are on the crystal's structure and ground state.", "In our tests on oxides, the gap in r²SCAN with a U missed measured ones by 0.5 eV on average, and was about as often too wide as too narrow.", "r²SCAN+U can choose the wrong magnetic order, or give one to a crystal that really has none."], "structure": {"cell": {"a": 6.695, "b": 9.399, "c": 7.34, "beta": 111.77}, "sites": [["Sr", "4e", 0, 0.334, 0.25], ["Co", "4e", 0, 0.6823, 0.25], ["Sb", "4a", 0, 0, 0], ["O", "4e", 0, 0.0721, 0.25], ["O", "8f", 0.0955, 0.1951, 0.5988], ["O", "8f", 0.1908, 0.4426, 0.9256]], "relaxed_in": "r²SCAN+U (U = 2.3 eV on Co)", "starting_structure": "a calculated one from the Alexandria database"}, "values": {"static_permittivity": 17.1, "electronic_permittivity": 4.09, "ionic_permittivity": 13.0, "refractive_index": 2.02, "principal_refractive_indices": [1.932, 2.033, 2.102], "birefringence": 0.17, "reflectance_below_the_gap": 0.115, "electronic_polarisability_Å3_per_formula_unit": 13.0, "static_permittivity_tensor": [[23.7, 0, -4.0], [0, 11.7, 0], [-4.0, 0, 15.8]], "electronic_permittivity_tensor": [[3.96, 0, 0.2], [0, 4.42, 0], [0.2, 0, 3.91]], "born_charges_e": [{"site": "Sr", "mean": 2.53, "tensor": [[2.58, 0, 0.07], [0, 2.75, 0], [-0.07, 0, 2.27]]}, {"site": "Co", "mean": 3.21, "tensor": [[3.17, 0, 0.6], [0, 3.65, 0], [-0.05, 0, 2.81]]}, {"site": "Sb", "mean": 5.6, "tensor": [[5.51, 1.05, -0.25], [1.2, 5.68, -0.29], [1.16, -0.06, 5.61]]}, {"site": "O1", "mean": -2.31, "tensor": [[-1.79, 0, 0.7], [0, -2.13, 0], [0.41, 0, -3.01]]}, {"site": "O2", "mean": -2.24, "tensor": [[-2.13, 0.59, 0.31], [0.59, -2.64, -0.82], [0.06, -0.62, -1.95]]}, {"site": "O3", "mean": -2.28, "tensor": [[-2.61, -0.93, -0.87], [-0.74, -2.33, -0.5], [-0.79, -0.46, -1.89]]}], "infrared_active_frequencies_cm-1": [59, 116, 144, 166, 197, 205, 215, 255, 262, 268, 292, 297, 300, 375, 379, 416, 420, 450, 471, 574, 627, 650, 734, 762], "permittivity_that_each_adds": [4.2, 1.02, 0.04, 0.46, 0.45, 0.14, 0.65, 0.25, 0.06, 0.34, 0.28, 1.69, 0.67, 0.36, 0.07, 0.0, 0.71, 0.0, 0.51, 0.23, 0.38, 0.34, 0.01, 0.09], "other_optical_frequencies_cm-1": [50, 81, 132, 142, 195, 211, 216, 255, 271, 317, 360, 397, 403, 440, 447, 492, 512, 581, 608, 735, 808], "highest_polar_longitudinal_frequency_cm-1": 819}, "ground_state": {"method": "r²SCAN+U", "program": "dft", "energy_above_hull_meV_per_atom": 57, "magnetic_order": "antiferromagnetic"}, "notes_on_the_results": {"notes": ["Of the 13.0 that the ions add to the mean permittivity, 4.20 comes from the vibration at 59 cm⁻¹ (kinetic energy 68% Sr, 19% Sb and 12% O) and 1.69 from that at 297 cm⁻¹ (76% O and 12% Sb). The polar vibrations' mean frequency, weighted by what each adds and taken over inverse squares, is 97 cm⁻¹.", "The lowest optical vibration's kinetic energy is 91% Sr, and the highest one's 97% O.", "The structure's symmetry forbids piezoelectricity.", "For comparison, the crystal was relaxed again and calculated wholly in PBEsol, with a U of 3.32 eV on Co. Its volume there is 0.1% smaller. Its gap on the k-mesh is then 1.36 eV. That gives a mean electronic permittivity of 5.25 and a static one of 18.6, with the lowest vibration at 43 cm⁻¹. That relaxation, and any run in PBEsol with phonons or Berry phases, count in this record's times, but not in its values."]}, "run_times": {"this_property": ["r²SCAN+U finite-difference Γ-point phonons with their ground state (32 atoms, 40 k-points, spin-polarised): 10 min on 16 vCPUs (AMD EPYC).", "r²SCAN+U single point with Berry-phase polarisation, 25 runs (32 atoms, 60 k-points, spin-polarised): 15 to 75 s each on 16 vCPUs (AMD EPYC), summing to 22 min.", "HSE06 single point (32 atoms, 12 k-points, spin-polarised): 10 min on 16 vCPUs (AMD EPYC).", "HSE06 DFPT permittivity and Born charges with their ground state (32 atoms, 12 k-points, further k-points of its own for the field's response, spin-polarised): 6.6 min on 32 vCPUs (AMD EPYC).", "PBEsol+U single point, 2 runs (32 atoms, 24 k-points, spin-polarised): 23 to 26 s each on 4 vCPUs (AMD EPYC).", "PBEsol+U single point (32 atoms, 90 k-points, spin-polarised): 25 s on 16 vCPUs (AMD EPYC).", "PBEsol+U search for the lowest filling of the orbitals (32 atoms, 8 k-points, spin-polarised, light settings): 96 s on 4 vCPUs (AMD EPYC).", "PBEsol+U relaxation (32 atoms, 24 k-points, spin-polarised, 5 steps): 15 s on 16 vCPUs (AMD EPYC).", "PBEsol+U single point with band energies, 2 runs (32 atoms, 90 k-points, spin-polarised): 26 s (bands at 10 k-points) and 53 s (bands at 70 k-points) on 16 vCPUs (AMD EPYC).", "PBEsol+U DFPT Γ-point phonons, permittivity and Born charges with their ground state (32 atoms, 60 k-points, further k-points of its own for the field's response, spin-polarised): 8.1 min on 16 vCPUs (AMD EPYC).", "Together these used 18 vCPU-hours."]}}